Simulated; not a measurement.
{"formula": "TaW3", "space_group": "Cmmm", "property": "electric field gradients and quadrupole couplings", "method": {"name": "r²SCAN", "program": "dft", "known_error": "In our tests on 74 crystals, 83 quadrupole couplings of various elements lay typically 10% from the measured ones, and within 25% four times in five, though small ones can be far off."}, "notes": ["The gradients are for atoms at rest. Vzz is the tensor's principal value of largest size. A coupling is the size of eQVzz/h, for the isotope's tabulated quadrupole moment Q (Stone, IAEA, INDC(NDS)-0833, 2021). A site's number counts its element's sites in the structure's order.", "Spin–orbit coupling is left out, which can move the gradients at and beside Ta and W. In our tests it moved some heavy elements' by next to nothing, and Bi's in Bi₂Se₃ by over half.", "We haven't compared a gradient at W1 and W2 with measurement, so the known error doesn't cover it."], "caution": "Some of these results are doubtful; see the notes after them.", "values": {"sites": {"Ta": {"Vzz_1e21_V_per_m2": 8.28, "asymmetry": 0.27, "Vzz_axis": "along b", "isotope": "181Ta", "quadrupole_coupling_size_MHz": 635, "highest_NQR_line_MHz": 135}, "W1": {"Vzz_1e21_V_per_m2": -3.77, "asymmetry": 0.18}, "W2": {"Vzz_1e21_V_per_m2": -3.12, "asymmetry": 0.17}}}, "structure": {"cell": {"a": 3.193, "b": 4.536, "c": 9.019}, "sites": [["Ta", "2a", 0, 0, 0], ["W", "2d", 0, 0, 0.5], ["W", "4l", 0, 0.5, 0.2553]], "relaxed_in": "r²SCAN", "starting_structure": "a calculated one from the Alexandria database"}, "ground_state": {"method": "r²SCAN", "program": "dft", "energy_above_hull_meV_per_atom": 38, "magnetic_order": "none"}, "notes_on_the_results": {"notes": ["By Löwdin's projections, Ta's d orbitals hold 4.16 electrons, and dxy + dx²−y² − (dxz + dyz)/2 − dz² is −0.08, with z along the axis of Vzz. These counts move charge from anions to cations, so they compare only between sites with like neighbours, and to about 0.03 electron. A positive imbalance makes Vzz more positive, but uneven p orbitals, which aren't counted, often outweigh it.", "At W1 and W2, a coarser mesh of k-points may change the gradient by up to a quarter, or by 0.04 × 10²¹ V/m² where it is small.", "The remaining notes are on the crystal's structure and ground state.", "Another structure of this formula, one from OQMD in space group Immm, lies 33 meV per atom below the crystal."]}, "run_times": {"this_property": ["r²SCAN single point with electric field gradients, 2 runs (4 atoms): 10 s (6,480 k-points) and 20 s (16,000 k-points) on 16 vCPUs (AMD EPYC).", "r²SCAN single point (4 atoms, 3,456 k-points): 29 s on 4 vCPUs (AMD EPYC).", "Together these used 9.9 vCPU-minutes."]}}